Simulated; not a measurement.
{"formula": "BaBiO(AsO4)", "space_group": "P-1", "property": "spin–orbit splittings at the band edges", "method": {"name": "r²SCAN with spin–orbit coupling", "program": "dft", "known_error": "In our tests on 11 semiconductors with no atom heavier than tellurium, r²SCAN's split-off energies were typically 5% under the measured ones (in Carrier and Wei, arXiv:cond-mat/0403409), while its gaps are usually too narrow, and its spin splittings have had only one test against measurement (Sakano et al., arXiv:1205.3005)."}, "notes": ["The bands, and so the gap, were made self-consistent with spin–orbit coupling, with no atom moved.", "The crystal has an inversion, which with time reversal keeps every level twofold, so no band's spins are split.", "Coordinates of k are in the reciprocal axes of the conventional cell.", "The remaining notes are on the crystal's structure and ground state.", "With spin–orbit coupling a gap in r²SCAN is usually too narrow, so it needn't be nearer the real one than the gap without."], "structure": {"cell": {"a": 6.257, "b": 7.193, "c": 7.257, "alpha": 106.93, "beta": 103.16, "gamma": 108.85}, "sites": [["Ba", "2i", 0.1871, 0.3371, 0.1311], ["Bi", "2i", 0.3872, 0.9521, 0.7444], ["As", "2i", 0.1777, 0.3537, 0.6523], ["O", "2i", 0.0229, 0.6374, 0.2312], ["O", "2i", 0.0423, 0.178, 0.4032], ["O", "2i", 0.2746, 0.9672, 0.9954], ["O", "2i", 0.3414, 0.5939, 0.6507], ["O", "2i", 0.3867, 0.294, 0.7913]], "relaxed_in": "r²SCAN", "starting_structure": "a guess, made by putting other elements into another crystal's structure, and relaxing or resizing it with learned potentials"}, "values": {"r²SCAN_gap_without_the_coupling_eV": 4.0, "r²SCAN_gap_with_the_coupling_eV": 3.68, "valence_top_at": "zone-boundary point k = (0.5, −0.5, 0)", "conduction_bottom_at": "zone-boundary point k = (0.5, −0.5, 0)", "valence_spin_splitting_meV": 0, "valence_spin_splitting_coefficient_α_eV_Å": 0, "conduction_spin_splitting_meV": 0, "conduction_spin_splitting_coefficient_α_eV_Å": 0}, "ground_state": {"method": "r²SCAN", "program": "dft", "energy_above_hull_meV_per_atom": 2, "magnetic_order": "none"}, "notes_on_the_results": {"notes": ["Without the coupling, neither edge is a threefold level that lies clear of the other bands, so no split-off energy is given.", "The remaining notes are on the crystal's structure and ground state.", "Without spin–orbit coupling, a wide gap in r²SCAN of an oxide of Bi is typically within about 10% of the measured edge of absorption."]}, "run_times": {"this_property": ["r²SCAN+SOC single point with band energies (16 atoms, 36 k-points, with a search for the band edges over many further k-points): 26 s on 16 vCPUs (AMD EPYC)."]}}